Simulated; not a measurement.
{"material": "amorphous Sn₈Te₈₅S₇", "nominal_atomic_percent": {"S": 7.0, "Sn": 8.0, "Te": 85.0}, "how_its_cells_were_made": "A learned potential (a NEP) cooled 6 melts of about 100 atoms (starting temperature 1200 K) at 0.7 to 2.1 K/ps, under 0.3 GPa, and another, PET-MAD, annealed them. VASP, in r²SCAN+rVV10 without spin, then relaxed each glass's atoms and volume at 0 K. The melts were cooled under a load, which was chosen to bring six trial glasses near their measured densities. So fast a quench leaves more disorder than a real glass has, and the composition may really crystallise or unmix.", "cell": "Number 4 of 6. One cell's values scatter about the glass's.", "atoms_in_the_cell": {"S": 7, "Sn": 8, "Te": 85}, "structure": {"method": "A learned potential's quench, last relaxed in r²SCAN+rVV10 by our DFT code.", "cubic_cell_side_angstrom": 15.336, "positions_angstrom": {"S": [[11.9, 13.0, 13.74], [12.61, 13.83, 1.95], [7.91, 13.89, 4.44], [5.92, 4.27, 14.43], [8.68, 12.09, 12.1], [10.37, 10.75, 0.68], [4.34, 12.58, 4.38]], "Sn": [[9.5, 12.36, 14.45], [5.85, 13.88, 3.02], [8.79, 14.34, 11.18], [12.79, 11.49, 0.64], [12.34, 15.1, 15.05], [2.72, 14.11, 5.39], [7.6, 0.89, 5.46], [4.59, 4.02, 12.36]], "Te": [[8.18, 0.89, 13.18], [7.37, 7.04, 1.88], [13.62, 10.66, 8.24], [7.36, 15.1, 8.81], [6.31, 5.12, 4.92], [11.64, 4.66, 9.89], [11.56, 1.46, 12.44], [11.53, 2.54, 0.15], [4.7, 13.88, 9.28], [12.87, 13.83, 6.87], [13.26, 8.3, 14.78], [5.91, 3.84, 7.5], [7.06, 11.46, 8.04], [13.25, 6.87, 9.84], [15.22, 14.94, 14.9], [13.85, 3.79, 14.7], [10.57, 8.26, 11.83], [1.46, 3.71, 8.89], [1.63, 8.37, 6.76], [10.3, 13.94, 2.99], [7.93, 3.08, 1.66], [12.96, 11.66, 10.77], [14.1, 1.99, 8.99], [0.2, 7.03, 0.37], [3.17, 9.88, 14.39], [7.08, 11.04, 2.49], [3.82, 5.36, 8.5], [0.87, 2.29, 0.47], [0.69, 14.46, 3.5], [0.73, 2.77, 3.31], [15.22, 14.87, 8.18], [3.78, 6.09, 4.27], [14.48, 6.67, 3.07], [3.05, 0.92, 9.19], [8.54, 3.4, 11.05], [6.76, 7.43, 7.19], [7.21, 9.13, 9.45], [12.22, 6.36, 12.96], [6.02, 2.39, 10.47], [9.64, 2.35, 3.74], [10.78, 11.71, 4.75], [8.22, 9.2, 5.51], [3.7, 1.21, 0.43], [1.93, 12.39, 7.45], [2.77, 8.8, 1.63], [1.47, 7.67, 9.56], [5.31, 13.95, 0.15], [3.61, 10.21, 6.81], [11.36, 15.05, 10.16], [8.88, 8.37, 14.04], [3.85, 13.3, 12.0], [9.05, 5.4, 8.99], [1.49, 7.23, 12.71], [5.35, 1.32, 3.61], [3.76, 10.59, 11.21], [12.4, 5.03, 2.63], [9.41, 4.0, 6.31], [1.07, 10.25, 10.46], [15.09, 13.39, 11.14], [5.2, 9.0, 3.21], [1.82, 4.53, 12.7], [10.98, 10.0, 7.53], [11.74, 0.85, 6.13], [13.45, 4.55, 6.28], [5.51, 6.46, 11.03], [14.19, 2.39, 11.83], [3.97, 1.11, 6.38], [13.3, 7.2, 7.01], [9.66, 12.52, 8.05], [15.17, 12.2, 13.75], [9.48, 7.44, 3.82], [14.84, 10.35, 4.61], [4.8, 6.2, 0.01], [2.53, 12.59, 14.79], [3.42, 1.14, 13.04], [6.24, 8.14, 13.1], [0.83, 4.29, 6.17], [3.18, 4.78, 1.93], [13.36, 2.38, 3.33], [9.09, 14.9, 0.3], [10.05, 1.67, 8.26], [6.72, 11.35, 15.13], [9.11, 5.28, 0.48], [12.35, 9.87, 3.41], [0.94, 11.81, 2.78]]}}, "density": {"method": "The volume that VASP's r²SCAN+rVV10 gave after the learned potential's quench.", "known_error": "It was about 4% under the measured density in 32 chalcogenide glasses and films.", "g_per_cm3": 5.53}, "thermal_conductivity": {"method": "Calculated by the harmonic theory of Allen and Feldman, in r²SCAN+rVV10 without spin, by our plane-wave PAW DFT code. That relaxed the cell's atoms again at its volume, to 0.003 eV/Å, and found its force constants by perturbation theory, at 300 eV and Γ. They were interpolated to 4×4×4 wavevectors. The long-ranged forces of the Born charges are left out in this cell, where the filled and empty levels at that k-point, which may be a defect's, lie within 0.5 eV, and the levels there are smeared by 0.05 eV. A mode's diffusivity sums its couplings to the others by the heat flux, and we gave that sum's delta function a Gaussian's standard deviation of 0.25 meV, which is four spacings of the lower half of the modes. The modes have Bose–Einstein statistics, and the structure is frozen at every temperature. Anharmonicity, the long free paths of sound waves, any electrons' heat and a film's interfaces are left out.", "known_error": "It usually reads low, and it failed its check on changes. For about 35 chalcogenide glasses and films at room temperature, it gave a median of about 0.75 of the measured value, and 0.6 to 1.15 for eight in ten. Most bulk selenides read about 0.7, as did Ge₂Sb₂Te₅, the best-measured film, while one laboratory's films and two Te-rich glasses mostly read high. It followed the changes among bulk Ge–Ga–Se glasses, but among like tellurides it did worse than assuming none. Other temperatures are unchecked, and many such glasses soften or crystallise below 600 K.", "cautions": ["Some of these results are doubtful; see the notes after them."], "at_300_k_w_per_m_k": 0.132, "along_x_y_and_z_at_300_k_w_per_m_k": [0.124, 0.124, 0.149], "by_temperature_w_per_m_k": {"100 K": 0.126, "150 K": 0.13, "200 K": 0.131, "250 K": 0.132, "300 K": 0.132, "400 K": 0.133, "500 K": 0.133, "600 K": 0.133}, "notes_on_the_results": {"cautions": ["In this cell, some interpolated modes away from Γ are imaginary, and are left out."]}}, "notes_on_the_results": {"remarks": ["2 of the 6 melts showed Bragg peaks at first, and ended amorphous only when cooled again, faster."]}, "run_times": ["r²SCAN+rVV10 relaxation, perturbation theory and Allen–Feldman sums in our DFT code (100 atoms): 3,596 s on 16 vCPUs (AMD EPYC)."]}